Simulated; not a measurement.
{"formula": "K3Na4Si3(BF4)F18", "space_group": "Imm2", "property": "band gap under pressure", "method": {"name": "r²SCAN, from cells of slightly less and more volume with the shape and atoms relaxed, at 0 K", "program": "dft", "known_error": "In our tests of r²SCAN on nine mostly stiff crystals without moments, the gap's dE/d ln V was on average 1.0 eV from the measured one and its dE/dP 7 meV per GPa, though a soft crystal's error per GPa can be many times that."}, "notes": ["The remaining notes are on the crystal's structure and ground state.", "The gap of a halide in r²SCAN is typically 25 to 35% too narrow, by our tests."], "caution": "Some of these results are doubtful; see the notes after them.", "values": {"gap_slope_with_pressure_meV_per_GPa": 164, "gap_slope_with_log_volume_eV": -5.41, "least_direct_gap_slope_with_log_volume_eV": -5.41, "hydrostatic_bulk_modulus_GPa": 32.9}, "structure": {"cell": {"a": 5.515, "b": 17.056, "c": 9.086}, "sites": [["K", "2a", 0, 0, 0], ["K", "4d", 0, 0.3739, 0.161], ["Na", "4d", 0, 0.1423, 0.3403], ["Na", "4d", 0, 0.33, 0.5934], ["Si", "2b", 0, 0.5, 0.7377], ["Si", "4d", 0, 0.2133, 0.9262], ["B", "2a", 0, 0, 0.6304], ["F", "2b", 0, 0.5, 0.5505], ["F", "2b", 0, 0.5, 0.9209], ["F", "4c", 0.2077, 0, 0.7201], ["F", "4d", 0, 0.0678, 0.5442], ["F", "4d", 0, 0.2026, 0.1137], ["F", "4d", 0, 0.2252, 0.743], ["F", "8e", 0.2164, 0.4289, 0.7318], ["F", "8e", 0.2181, 0.2827, 0.9456], ["F", "8e", 0.2181, 0.1436, 0.9137]], "relaxed_in": "r²SCAN", "starting_structure": "a measured one from the Crystallography Open Database"}, "ground_state": {"method": "r²SCAN", "program": "dft", "energy_above_hull_meV_per_atom": 0, "band_gap_eV": 8.23, "magnetic_order": "none"}, "notes_on_the_results": {"notes": ["With 2% less and more volume (steps of 0.02 in ln V), and the shape and atoms relaxed, the pressure changes by +0.70 and −0.62 GPa, which is a bulk modulus of 32.9 GPa. Each 1% of volume changes a by 0.23%, b by 0.24% and c by 0.52%.", "The r²SCAN gap changes by +109 meV when squeezed and by −108 meV when stretched, so dE/d ln V is −5.41 eV and dE/dP is 164.5 meV per GPa.", "The gap stays direct, so the least direct gap has nearly the same slope.", "Its elastic constants didn't settle whether the structure is mechanically stable, and these results are for it with its symmetry kept."]}, "run_times": {"this_property": ["r²SCAN relaxation in a fixed cell, 6 runs (33 atoms, 96 k-points): from 22 s (1 step) to 46 s (5 steps) on 16 vCPUs (AMD EPYC), summing to 3.4 min.", "r²SCAN single point with band energies, 3 runs (33 atoms, 24 k-points, bands at 27 k-points): 16 to 21 s each on 16 vCPUs (AMD EPYC), summing to 53 s.", "Together these used 69 vCPU-minutes."]}}